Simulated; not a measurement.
{"formula": "K4ThPu3S8", "space_group": "R-3m", "property": "plasma frequency and Fermi velocity", "method": {"name": "r²SCAN+rVV10", "program": "The DFT code and BoltzTraP2 26.3.1", "known_error": "In our tests on 28 metals, its plasma frequencies missed the measured ones by 13% in the median and were mostly too high, most of all in the magnets Fe and FeSn, at 1.7 and 2.6 times the measured."}, "notes": ["BoltzTraP2 interpolated the bands from 146 irreducible k-points. The sums over the Fermi surface are at 300 K, without spin–orbit coupling. The plasma frequency is Drude's, unscreened. All electrons are taken to have one mean free path λ, which isn't calculated. Correlations that make electrons heavier are left out.", "In reality an actinide's 5f bands are much changed by spin–orbit coupling and by correlation, which are left out, so these figures are only a rough guide wherever those bands reach the Fermi level.", "These are the figures of the magnetic order that is given, and can change much with that order.", "The remaining notes are on the crystal's structure and ground state.", "A partly filled 5f shell has several states in r²SCAN, and a calculation can end in one that is up to 0.1 eV per atom above the lowest, with another gap and another ranking of the magnetic orders. In our tests, r²SCAN's volumes for metals with moments on plutonium ran from 6% too small to 10% too large.", "The ground state's moments on plutonium are the spins alone, without the orbital moments that spin–orbit coupling brings. The real moments on plutonium, and their order, may be quite different, and in many such metals they vanish.", "r²SCAN+rVV10 can give a metal moments that are too large, or that the real one lacks, and can choose the wrong order."], "caution": "The crystal's structure or ground state is in some doubt; see the notes after the results.", "values": {"plasma_frequency_eV": 0.36, "rms_fermi_velocity_1e5_m_per_s": 0.43, "resistivity_times_mean_free_path_1e-16_ohm_m2": 199, "lowest_plasma_frequency_eV": 0.21, "highest_plasma_frequency_eV": 0.42, "resistivity_times_mean_free_path_along_best_axis_1e-16_ohm_m2": 148, "resistivity_times_mean_free_path_along_worst_axis_1e-16_ohm_m2": 649, "spin_polarisation_of_current_percent": 100}, "structure": {"cell": {"a": 8.327, "c": 21.714}, "sites": [["K", "3a", 0, 0, 0], ["K", "9e", 0.5, 0, 0], ["Th", "3b", 0, 0, 0.5], ["Pu", "9d", 0.5, 0, 0.5], ["S", "6c", 0, 0, 0.2357], ["S", "18h", 0.1639, 0.8361, 0.5694]], "relaxed_in": "r²SCAN+rVV10", "starting_structure": "a calculated one from the Alexandria database"}, "ground_state": {"method": "r²SCAN+rVV10", "program": "dft", "energy_above_hull_meV_per_atom": 9, "magnetic_order": "ferromagnetic", "kind_of_order_is_decided_in_this_method": false}, "notes_on_the_results": {"notes": ["The plasma frequency is 0.42 eV in the ab plane and 0.21 along c, with a root mean square of 0.36.", "The resistivity times λ is 148 × 10⁻¹⁶ Ω m² in the ab plane and 649 along c, with a harmonic mean of 199.", "The mean plasma frequency is 0.36 eV for the majority spin and 0.00 eV for the minority spin, which add in squares. In these sums the two spins have 0.71 and 0.00 states per eV and atom. With one relaxation time, the current's spin polarisation is 100%, in favour of the majority spin.", "The remaining notes are on the crystal's structure and ground state.", "The magnetic order is undecided, since the lowest states are too close to rank with confidence.", "The ground state's Fermi level lies less than 0.1 eV above a gap of about 0.4 eV, with 1 electron between them for every 16 atoms. DFT can miss strong correlation in the 5f bands of plutonium, so the real states at the Fermi level may be quite different."]}, "run_times": {"this_property": ["r²SCAN+rVV10 single point with band energies, 5 runs (16 atoms, 8×8×8 k-mesh, spin-polarised): from 2.1 min (bands at 32 k-points) to 3.4 min (bands at 320 k-points) on 16 vCPUs (Intel Xeon), summing to 14 min.", "BoltzTraP2, band interpolation and Boltzmann transport, 3 runs (16 atoms, 12 bands): from 2 s (32 irreducible k-points) to 3 s (146 irreducible k-points) on 4 vCPUs (Intel Xeon), summing to 7 s.", "Together these used 3.6 vCPU-hours."]}}